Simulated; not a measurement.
{"fragment": "IrO(EtCp)", "formula": "IrC7H9O", "abbreviations": {"EtCp": "ethylcyclopentadienyl, C7H9"}, "face": "Ir(100)", "about": "Part of a network of reactions for the thermal atomic layer deposition of Ir on itself. The slab was cut from the crystal at rev-vdW-DF2's lattice (a = 3.859 Å), and is 7.7 Å thick, with its lowest 60% of atoms held. In rev-vdW-DF2 its surface energy is 22% above that of the lowest face that was tried, (111). In rev-vdW-DF2's tests of this slab with Cl, CO and an adatom, a finer k-mesh than the energies' moved an energy of adsorption by up to 0.009 eV (0.5%), a wider cell (where the site was the same) by 0.02 eV (0.9%), and more held layers by 0.06 eV (3.3%), where the percentages are of those energies' mean size. This face is as it was cut. A real clean Ir(100) takes on a denser, nearly hexagonal top layer, which many adsorbates undo, and which wasn't calculated.", "method": "Plane-wave PAW DFT. rev-vdW-DF2 made the structures and vibrations, from starts that learned potentials proposed, and r²SCAN+rVV10, optB88-vdW and RPBE are single points on those structures. optB88-vdW is close kin to rev-vdW-DF2, so their agreement shows little, and RPBE has no dispersion, so it binds large fragments too weakly. A star marks what is adsorbed. Each fragment is alone in its cell on a clean face, where a film that grows is crowded and rough. Energies are electronic, with no zero-point energy unless they say so. The slab is Ir80, with its lowest 48 atoms held, in a cell of 1.19 nm² by 27.5 Å, with a dipole correction. Its k-mesh is 2×2 shifted for structures and 3×3 shifted for energies, which are extrapolated from a Gaussian smearing of 0.2 eV. Each energy had a search for lower electronic states. rev-vdW-DF2's also tested for a magnet, and the other methods have spin only where it found one. Free molecules and solids were relaxed in rev-vdW-DF2 too, in cells and meshes of their own, and each method has one cutoff for them and the slab. Atoms count as bonded within 1.22 times the sum of their covalent radii plus 0.1 Å, and hollows of different stacking aren't told apart. Wavenumbers are with the slab held still, so by the reduced mass the stretch of a bond to one of its atoms is too low, by up to about half where that atom is much the lighter.", "search": "The learned potential PET-MAD relaxed 112 starts, which were made by docking it at random sites. It then tried 96 changes to the lowest. Another learned potential relaxed 144 more starts. DFT relaxed 6 of the proposed structures. Its state came from none of those searches' starts, but from a second search or a saddle's descent.", "known_errors": ["Against 9 binding energies of H, O and small molecules on Ru, Rh and Ir, derived from measurements, the mean absolute error was 0.33 eV (29% of the mean size) in rev-vdW-DF2, 0.49 (43%) in r²SCAN+rVV10, 0.33 (29%) in optB88-vdW and 0.29 (25%) in RPBE. In rev-vdW-DF2, all of them were too strong. RPBE's error is mostly that of NH₃ and two alkanes, which it binds too weakly or not at all. In rev-vdW-DF2, 7 differences between them of over 0.2 eV (0.61 on average) were 25% off, and 100% had the right sign. So rev-vdW-DF2 missed our pass mark (0.2 eV and 25%, with differences under 50% off and 85% right in sign). Trends between faces are barely tested. No measured case had a halogen, a precursor or a large ligand, or was on Mo or a compound.", "In all 26 whole reactions that were checked against tabulated enthalpies (of metal halides, carbonyls and RuO₄), all four methods put the way from the gaseous precursor to the film too far uphill, by a mean 1.6 to 1.9 eV a molecule (47% to 57% of the mean size). Their spread doesn't show this error, and how it's shared among the steps is unknown.", "A random 75 early fragments were searched again, about three times as hard and from another seed. In rev-vdW-DF2 that found a state over 0.1 eV lower (3% of a mean formation energy) in 6 of them, by at most 0.8 eV. The larger ones among them had had about 50 to 65 starts on PET-MAD, where later ones have 112."], "first_starts_that_became_something_else_on_PET-MAD": {"IrO(cyclo[C(CH2CH3)CHCCHCH])* + H*": 4, "IrO(cyclo[C(CH2CH3)CCCHCH])* + 2 H*": 2, "Ir(cyclo[C(CH2CH3)CHCHCHOCH])*": 1, "IrO(cyclo[C(CH2CH3)CCHCHCH])* + H*": 1}, "formation_energy_eV": {"reaction": "Ir(solid) + 7 CH4(g) + H2O(g) → IrO(EtCp)* + 10.5 H2(g)", "rev-vdW-DF2": 5.47, "r²SCAN+rVV10": 6.12, "optB88-vdW": 5.45, "RPBE": 8.2, "range": "2.75 eV, 44% of their mean size (0.67 eV without RPBE)", "signs": "agree"}, "in_rev-vdW-DF2": {"bonded": "Ir to 4 Ir; C to 1 Ir (×4)", "bonds_to_the_slab_Å": {"Ir1–Ir(s)": [2.51, 2.51, 2.75, 2.75], "C9–Ir(s)": [2.25], "C12–Ir(s)": [2.2], "C14–Ir(s)": [2.12], "C16–Ir(s)": [2.12]}, "own_bonds_Å": {"C2–C6": 1.52, "C6–C9": 1.52, "Ir1–C10": 2.11, "C9–C10": 1.5, "C10–C12": 1.49, "C12–C14": 1.49, "C9–C16": 1.5, "C14–C16": 1.5, "Ir1–O18": 1.74}, "bader_charge_e": -0.19, "bader_charges_e": {"Ir1": 0.6, "C2": 0.01, "C6": 0.05, "C9": -0.07, "C10": -0.09, "C12": -0.08, "C14": -0.1, "C16": -0.1, "O18": -0.65}, "work_function_eV": {"clean": 5.81, "with_it": 5.16}, "d_band_centre_of_the_bonded_atoms_when_clean_eV": -2.02, "largest_move_of_a_slab_atom_Å": 0.23, "wavenumbers_cm-1": "69 80 93 106 131 143 164 167 172 210 244 274 350 388 412 503 572 611 647 731 752 812 846 862 896 911 929 942 953 976 1011 1025 1039 1085 1141 1191 1218 1246 1258 1277 1315 1363 1401 1431 1440 2869 2905 2911 2913 2980 2985 2996 3013 3038", "poses_and_their_eV_above_it_on_the_structures_mesh": [["Ir to 4 Ir; C to 1 Ir (×4)", 0.0], ["Ir to 4 Ir; O to 2 Ir", 0.43], ["Ir to 4 Ir; O to 2 Ir", 0.48], ["Ir to 2 Ir; C to 1 Ir (×3); O to 2 Ir", 0.61], ["Ir to 2 Ir; C to 1 Ir (×2); O to 2 Ir", 0.7]], "structure_Å": "Ir1 0.00 0.00 1.82; C2 -1.21 3.03 3.43; H3 -0.58 2.28 3.94; H4 -1.29 3.90 4.10; H5 -0.67 3.35 2.52; C6 -2.60 2.49 3.11; H7 -3.20 3.28 2.62; H8 -3.12 2.25 4.05; C9 -2.69 1.23 2.25; C10 -1.93 0.01 2.67; H11 -1.65 -0.02 3.74; C12 -2.68 -1.17 2.17; H13 -2.51 -2.14 2.67; C14 -4.10 -0.74 2.00; H15 -4.87 -1.25 2.60; C16 -4.10 0.76 2.01; H17 -4.89 1.25 2.60; O18 0.81 -0.02 3.36; Ir(s) -1.73 -1.39 0.19; Ir(s) -1.74 1.41 0.22; Ir(s) 1.06 -1.42 0.04; Ir(s) 1.05 1.42 0.04; Ir(s) -4.44 -1.36 0.00; Ir(s) -4.44 1.35 0.00"}, "notes_on_the_results": {"doubts": ["It has a ring that lies on the slab, and holds its Ir by only one carbon, so it's well on the way to splitting."]}, "run_times": ["a search for a fragment's poses with the learned potential PET-MAD (98 atoms): 1,118 s on 16 vCPUs (Intel Xeon).", "relaxations with a learned potential, and not DFT (98 atoms): 23 s on one shared H100.", "rev-vdW-DF2 relaxation of a slab, 7 runs (80 to 98 atoms): 58 to 1,370 s each on 16 vCPUs (AMD EPYC, Intel Xeon).", "rev-vdW-DF2 single point on a slab, with a search for lower electronic states, 3 runs (80 to 98 atoms): 70 to 700 s each on 16 vCPUs (AMD EPYC, Intel Xeon).", "r²SCAN+rVV10 single point on a slab, with a search for lower electronic states, 2 runs (80 to 98 atoms): 248 to 261 s each on 16 vCPUs (AMD EPYC).", "optB88-vdW single point on a slab, with a search for lower electronic states, 2 runs (80 to 98 atoms): 65 to 77 s each on 16 vCPUs (AMD EPYC).", "RPBE single point on a slab, with a search for lower electronic states, 2 runs (80 to 98 atoms): 49 to 73 s each on 16 vCPUs (AMD EPYC).", "rev-vdW-DF2 force constants of an adsorbate by finite differences in the DFT code, 3 runs (98 atoms): 1,203 to 2,976 s each on 16 vCPUs (AMD EPYC, Intel Xeon)."]}